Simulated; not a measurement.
{"material": "β-AlIn₀.₂₅Ga₀.₇₅O₃/β-Ga₂O₃ on β-AlIn₀.₂₅Ga₀.₇₅O₃(001)", "family": "junctions of β-Ga₂O₃'s alloys", "design": {"substrate": "beta-AlIn0.25Ga0.75O3", "face": "001", "first": "beta-AlIn0.25Ga0.75O3", "second": "beta-Ga2O3"}, "junction": "β-AlIn₀.₂₅Ga₀.₇₅O₃/β-Ga₂O₃ on β-AlIn₀.₂₅Ga₀.₇₅O₃(001)", "structure": "β-gallia", "substrate": "β-AlIn₀.₂₅Ga₀.₇₅O₃", "face": "(001)", "method": {"program": "dft", "version": "0.2.0 for most permittivities and relaxations of superlattices", "settings": "PAW at 520 eV. Each layer is relaxed in r²SCAN as a strained bulk crystal. Its band edges are those of a dielectric-dependent hybrid, which is PBE0 with its share of exact exchange set once to the inverse of the layer's electronic permittivity in r²SCAN. r²SCAN adds the shifts from a finer k-mesh and from spin–orbit coupling. The potentials at the atoms of an r²SCAN superlattice line up the two layers, whose middles are held while the interfaces relax, and the barriers are the mean of its two interfaces'."}, "check_against_measurements": {"summary": "The barrier for electrons was compared with 10 measured junctions of β-(Al,Ga)₂O₃ on β-Ga₂O₃ (Bhuiyan et al., 2020, 2021 and 2023; Wakabayashi et al., 2018), each a valence offset from photoemission plus measured gaps, with up to 52% Al, which was rounded to eighths. Its mean error was 0.07 eV in a value and 0.12 eV in a change between two junctions, but nine of the ten come from one laboratory and are uncertain by 0.15 to 0.2 eV, and four are on (100), which isn't offered here since its calculated value depends by up to 0.2 eV on where the alloy's cell is cut. The barrier for holes, on which the type of alignment rests, failed its check, and the face's effect, alloys with In or more Al, other substrates and the gaps are unchecked.", "properties": {"barrier for electrons": {"bar": "met", "least_change_taken_as_resolved": "0.2 eV"}}, "failed": {"barrier for holes": "an error in a change of 0.133 eV, against a bar of 0.06 and 0.125 for predicting no change"}}, "warnings": "An alloy is one small ordered cell, the interfaces are undoped, and the atoms don't vibrate. Whether a layer could be grown, or would relax its strain, separate or take another structure, is untested.", "definitions": "The barrier for electrons is the second layer's conduction edge less the first's, and that for holes is the first's valence edge less the second's. Of the four methods, the last is the result, and the only one that the check against measurements speaks of. The substrate only sets the lattice in the plane. Strain is positive under tension, against a lattice that in an alloy is interpolated linearly between calculated ones.", "barriers_from_the_first_layer_into_the_second_eV": {"r²SCAN": {"electrons": -0.48, "holes": 0.089}, "HSE06": {"electrons": -0.413, "holes": 0.064}, "dielectric-dependent hybrid": {"electrons": -0.517, "holes": -0.135}, "that hybrid with spin–orbit coupling": {"electrons": -0.517, "holes": -0.135}}, "calculated_alignment": "straddling (type I)", "layers": [{"material": "β-AlIn₀.₂₅Ga₀.₇₅O₃", "is_an_ordered_model_of_an_alloy": true, "strains_along_the_cell_vectors_in_the_plane_percent": [0.0, 0.0], "principal_strains_in_the_plane_percent": [0.0, 0.0], "strain_along_the_growth_percent": 0.26, "mean_bonds_A": {"In–O": 2.13, "Al–O": 1.952, "Ga–O in tetrahedra": 1.84, "Al–O in tetrahedra": 1.796}, "electronic_permittivity_r2scan": 3.4, "share_of_exact_exchange": 0.294, "orbitals_of_the_edges_r2scan": {"valence": {"O 2p": 0.98, "Al 3p": 0.007}, "conduction": {"O 2s": 0.286, "O 2p": 0.091, "In 5s": 0.165, "Al 3s": 0.138, "Al 3p": 0.008, "Ga 4s": 0.297, "Ga 4p": 0.012}}, "gap_eV": {"r²SCAN": 3.461, "HSE06": 4.567, "dielectric-dependent hybrid": 5.752, "that hybrid with spin–orbit coupling": 5.753}, "structure_before_relaxing_A": {"symbols": ["O", "O", "O", "O", "O", "O", "O", "O", "O", "O", "O", "O", "In", "Al", "Al", "Al", "Ga", "Ga", "Al", "Ga"], "cell": [[12.213, 0.0, 0.0], [0.0, 3.021, 0.0], [-1.3407, 0.0, 5.608994]], "positions": [[1.867668, 0.0, 0.616989], [7.974168, 1.5105, 0.616989], [5.713088, 0.0, 1.441511], [11.819588, 1.5105, 1.441511], [9.514265, 0.0, 2.45113], [3.407765, 1.5105, 2.45113], [1.358035, 0.0, 3.157864], [7.464535, 1.5105, 3.157864], [5.159212, 0.0, 4.167482], [-0.947288, 1.5105, 4.167482], [9.004632, 0.0, 4.992005], [2.898132, 1.5105, 4.992005], [7.6396, 0.0, 1.761224], [1.5331, 1.5105, 1.761224], [3.2327, 0.0, 3.84777], [9.3392, 1.5105, 3.84777], [10.838986, 0.0, 1.149844], [4.732486, 1.5105, 1.149844], [0.033313, 0.0, 4.45915], [6.139813, 1.5105, 4.45915]]}, "structure_after_relaxing_A": {"symbols": ["O", "O", "O", "O", "O", "O", "O", "O", "O", "O", "O", "O", "In", "Al", "Al", "Al", "Ga", "Ga", "Al", "Ga"], "cell": [[12.213, 0.0, 0.0], [0.0, 3.021, 0.0], [-1.361037, 0.0, 5.623855]], "positions": [[1.814339, 0.0, 0.631163], [8.049692, 1.5105, 0.45228], [5.5299, 0.0, 1.360601], [11.905723, 1.5105, 1.499778], [9.663769, 0.0, 2.595006], [3.273381, 1.5105, 2.434654], [1.315947, 0.0, 3.191006], [7.547454, 1.5105, 3.334415], [5.007319, 0.0, 4.082457], [-0.859275, 1.5105, 4.254388], [9.188785, 0.0, 5.036431], [2.840918, 1.5105, 4.886369], [7.609742, 0.0, 1.796691], [1.491339, 1.5105, 1.782598], [3.136424, 0.0, 3.781387], [9.48557, 1.5105, 3.948454], [10.915428, 0.0, 1.206743], [4.534145, 1.5105, 1.057002], [0.049963, 0.0, 4.508423], [6.019066, 1.5105, 4.398702]]}}, {"material": "β-Ga₂O₃", "is_an_ordered_model_of_an_alloy": false, "strains_along_the_cell_vectors_in_the_plane_percent": [-0.33, -0.59], "principal_strains_in_the_plane_percent": [-0.59, -0.33], "strain_along_the_growth_percent": 0.27, "mean_bonds_A": {"Ga–O": 1.993, "Ga–O in tetrahedra": 1.842}, "electronic_permittivity_r2scan": 3.76, "share_of_exact_exchange": 0.266, "orbitals_of_the_edges_r2scan": {"valence": {"O 2p": 0.986, "Ga 3d": 0.007}, "conduction": {"O 2s": 0.32, "O 2p": 0.009, "Ga 4s": 0.657, "Ga 4p": 0.013}}, "gap_eV": {"r²SCAN": 3.07, "HSE06": 4.218, "dielectric-dependent hybrid": 5.1, "that hybrid with spin–orbit coupling": 5.1}, "structure_before_relaxing_A": {"symbols": ["O", "O", "O", "O", "O", "O", "O", "O", "O", "O", "O", "O", "Ga", "Ga", "Ga", "Ga", "Ga", "Ga", "Ga", "Ga"], "cell": [[12.213, 0.0, 0.0], [0.0, 3.021, 0.0], [-1.390496, 0.0, 5.656824]], "positions": [[1.86219, 0.0, 0.622251], [7.96869, 1.5105, 0.622251], [5.70029, 0.0, 1.453804], [11.80679, 1.5105, 1.453804], [9.492504, 0.0, 2.472032], [3.386004, 1.5105, 2.472032], [1.33, 0.0, 3.184792], [7.4365, 1.5105, 3.184792], [5.122213, 0.0, 4.20302], [-0.984287, 1.5105, 4.20302], [8.960313, 0.0, 5.034574], [2.853813, 1.5105, 5.034574], [7.623964, 0.0, 1.776243], [1.517464, 1.5105, 1.776243], [3.19854, 0.0, 3.880581], [9.30504, 1.5105, 3.880581], [10.828778, 0.0, 1.159649], [4.722278, 1.5105, 1.159649], [-0.006274, 0.0, 4.497175], [6.100226, 1.5105, 4.497175]]}, "structure_after_relaxing_A": {"symbols": ["O", "O", "O", "O", "O", "O", "O", "O", "O", "O", "O", "O", "Ga", "Ga", "Ga", "Ga", "Ga", "Ga", "Ga", "Ga"], "cell": [[12.213, 0.0, 0.0], [0.0, 3.021, 0.0], [-1.383182, 0.0, 5.65635]], "positions": [[1.866505, -0.0, 0.619366], [7.973005, 1.5105, 0.619366], [5.705586, -0.0, 1.444803], [11.812086, 1.5105, 1.444803], [9.49483, -0.0, 2.472257], [3.38833, 1.5105, 2.472257], [1.334988, -0.0, 3.184093], [7.441488, 1.5105, 3.184093], [5.124232, -0.0, 4.211547], [-0.982268, 1.5105, 4.211547], [8.963313, -0.0, 5.036984], [2.856813, 1.5105, 5.036984], [7.608639, -0.0, 1.781732], [1.502139, 1.5105, 1.781732], [3.221179, -0.0, 3.874618], [9.327679, 1.5105, 3.874618], [10.813615, -0.0, 1.153519], [4.707115, 1.5105, 1.153519], [0.016203, -0.0, 4.502831], [6.122703, 1.5105, 4.502831]]}}], "superlattice": {"thicknesses_A": {"β-AlIn₀.₂₅Ga₀.₇₅O₃": 14.1, "β-Ga₂O₃": 14.1}, "atoms_held": [1, 4, 7, 10, 13, 16, 19, 21, 23, 25, 26, 28, 31, 34, 37, 39, 41, 44, 46, 48, 51, 53, 54, 56, 58, 60, 63, 66, 69, 72, 75, 78, 80, 82, 85, 88, 91, 93, 95, 98], "structure_before_relaxing_A": {"symbols": ["O", "O", "O", "O", "O", "O", "O", "O", "O", "O", "O", "O", "O", "O", "O", "O", "O", "O", "O", "O", "O", "O", "O", "O", "O", "O", "O", "O", "O", "O", "In", "In", "In", "Al", "Al", "Al", "Al", "Al", "Al", "Al", "Ga", "Ga", "Ga", "Ga", "Ga", "Ga", "Al", "Al", "Ga", "Ga", "O", "O", "O", "O", "O", "O", "O", "O", "O", "O", "O", "O", "O", "O", "O", "O", "O", "O", "O", "O", "O", "O", "O", "O", "O", "O", "O", "O", "O", "O", "Ga", "Ga", "Ga", "Ga", "Ga", "Ga", "Ga", "Ga", "Ga", "Ga", "Ga", "Ga", "Ga", "Ga", "Ga", "Ga", "Ga", "Ga", "Ga", "Ga"], "cell": [[12.213, 0.0, 0.0], [0.0, 3.021, 0.0], [5.352452, 0.0, 28.200512]], "positions": [[1.814339, 0.0, 0.631163], [12.666302, 0.0, 6.255018], [11.305265, 0.0, 11.878873], [8.049692, 1.5105, 0.45228], [6.688655, 1.5105, 6.076135], [5.327618, 1.5105, 11.69999], [5.5299, 0.0, 1.360601], [4.168863, 0.0, 6.984456], [2.807826, 0.0, 12.608311], [11.905723, 1.5105, 1.499778], [10.544686, 1.5105, 7.123633], [9.183649, 1.5105, 12.747488], [9.663769, 0.0, 2.595006], [8.302732, 0.0, 8.218861], [6.941695, 0.0, 13.842716], [3.273381, 1.5105, 2.434654], [1.912344, 1.5105, 8.058509], [12.764307, 1.5105, 13.682364], [1.315947, 0.0, 3.191006], [12.16791, 0.0, 8.814861], [7.547454, 1.5105, 3.334415], [6.186417, 1.5105, 8.95827], [5.007319, 0.0, 4.082457], [3.646282, 0.0, 9.706312], [11.353725, 1.5105, 4.254388], [9.992688, 1.5105, 9.878243], [9.188785, 0.0, 5.036431], [7.827748, 0.0, 10.660286], [2.840918, 1.5105, 4.886369], [13.692881, 1.5105, 10.510224], [7.609742, 0.0, 1.796691], [6.248705, 0.0, 7.420546], [4.887668, 0.0, 13.044401], [1.491339, 1.5105, 1.782598], [12.343302, 1.5105, 7.406453], [10.982265, 1.5105, 13.030308], [3.136424, 0.0, 3.781387], [13.988387, 0.0, 9.405242], [9.48557, 1.5105, 3.948454], [8.124533, 1.5105, 9.572309], [10.915428, 0.0, 1.206743], [9.554391, 0.0, 6.830598], [8.193354, 0.0, 12.454453], [4.534145, 1.5105, 1.057002], [3.173108, 1.5105, 6.680857], [14.025071, 1.5105, 12.304712], [12.262963, 0.0, 4.508423], [10.901926, 0.0, 10.132278], [6.019066, 1.5105, 4.398702], [4.658029, 1.5105, 10.022557], [9.985322, 0.0, 17.507178], [8.602139, 0.0, 23.163528], [3.878821, 1.5105, 17.507178], [14.708639, 1.5105, 23.163528], [13.824402, 0.0, 18.332616], [12.441221, 0.0, 23.988966], [7.717903, 1.5105, 18.332616], [6.334721, 1.5105, 23.988966], [5.400647, 0.0, 19.360069], [16.230464, 0.0, 25.01642], [11.507146, 1.5105, 19.360069], [10.123964, 1.5105, 25.01642], [10.836987, 0.0, 14.415555], [9.453804, 0.0, 20.071905], [8.070623, 0.0, 25.728255], [4.730486, 1.5105, 14.415555], [15.560304, 1.5105, 20.071905], [14.177122, 1.5105, 25.728255], [14.62623, 0.0, 15.443009], [13.243048, 0.0, 21.09936], [11.859866, 0.0, 26.75571], [8.51973, 1.5105, 15.443009], [7.136548, 1.5105, 21.09936], [5.753366, 1.5105, 26.75571], [6.252311, 0.0, 16.268446], [4.869129, 0.0, 21.924796], [15.698948, 0.0, 27.581146], [12.358811, 1.5105, 16.268446], [10.975629, 1.5105, 21.924796], [9.592447, 1.5105, 27.581146], [15.727456, 0.0, 18.669544], [14.344274, 0.0, 24.325894], [9.620955, 1.5105, 18.669544], [8.237773, 1.5105, 24.325894], [12.723178, 0.0, 15.10608], [11.339996, 0.0, 20.76243], [9.956814, 0.0, 26.41878], [6.616678, 1.5105, 15.10608], [5.233496, 1.5105, 20.76243], [16.063314, 1.5105, 26.41878], [6.719432, 0.0, 18.041332], [5.33625, 0.0, 23.697682], [12.825932, 1.5105, 18.041332], [11.442749, 1.5105, 23.697682], [9.518201, 0.0, 15.734293], [8.135019, 0.0, 21.390643], [6.751837, 0.0, 27.046994], [3.411701, 1.5105, 15.734293], [14.241519, 1.5105, 21.390643], [12.858338, 1.5105, 27.046994]]}, "structure_after_relaxing_A": {"symbols": ["O", "O", "O", "O", "O", "O", "O", "O", "O", "O", "O", "O", "O", "O", "O", "O", "O", "O", "O", "O", "O", "O", "O", "O", "O", "O", "O", "O", "O", "O", "In", "In", "In", "Al", "Al", "Al", "Al", "Al", "Al", "Al", "Ga", "Ga", "Ga", "Ga", "Ga", "Ga", "Al", "Al", "Ga", "Ga", "O", "O", "O", "O", "O", "O", "O", "O", "O", "O", "O", "O", "O", "O", "O", "O", "O", "O", "O", "O", "O", "O", "O", "O", "O", "O", "O", "O", "O", "O", "Ga", "Ga", "Ga", "Ga", "Ga", "Ga", "Ga", "Ga", "Ga", "Ga", "Ga", "Ga", "Ga", "Ga", "Ga", "Ga", "Ga", "Ga", "Ga", "Ga"], "cell": [[12.213, 0.0, 0.0], [0.0, 3.021, 0.0], [5.352452, 0.0, 28.200512]], "positions": [[1.833202, 0.0, 0.703876], [12.666302, 0.0, 6.255018], [11.319964, -0.0, 11.855698], [8.116944, 1.5105, 0.449243], [6.688655, 1.5105, 6.076135], [5.309162, 1.5105, 11.69249], [5.541109, 0.0, 1.384375], [4.168863, 0.0, 6.984456], [2.784367, -0.0, 12.599143], [11.89894, 1.5105, 1.461164], [10.544686, 1.5105, 7.123633], [9.187988, 1.5105, 12.744523], [9.671664, 0.0, 2.599246], [8.302732, 0.0, 8.218861], [6.89519, -0.0, 13.773336], [3.275769, 1.5105, 2.465097], [1.912344, 1.5105, 8.058509], [12.776893, 1.5105, 13.663863], [1.310512, 0.0, 3.199821], [12.16791, 0.0, 8.814861], [7.545805, 1.5105, 3.325527], [6.186417, 1.5105, 8.95827], [5.006908, 0.0, 4.092559], [3.646282, 0.0, 9.706312], [11.357599, 1.5105, 4.247665], [9.992688, 1.5105, 9.878243], [9.188785, 0.0, 5.036431], [7.82887, -0.0, 10.652701], [2.840918, 1.5105, 4.886369], [13.690455, 1.5105, 10.498921], [7.625551, -0.0, 1.780373], [6.248705, 0.0, 7.420546], [4.841339, -0.0, 13.024989], [1.480264, 1.5105, 1.823102], [12.343302, 1.5105, 7.406453], [10.997567, 1.5105, 13.000099], [3.143361, 0.0, 3.793431], [13.988387, 0.0, 9.405242], [9.485117, 1.5105, 3.946109], [8.124533, 1.5105, 9.572309], [10.895291, -0.0, 1.185994], [9.554391, 0.0, 6.830598], [8.195326, -0.0, 12.443288], [4.54242, 1.5105, 1.101223], [3.173108, 1.5105, 6.680857], [14.021234, 1.5105, 12.289468], [12.262963, 0.0, 4.508423], [10.901478, -0.0, 10.119282], [6.019066, 1.5105, 4.398702], [4.655694, 1.5105, 10.015171], [10.012266, 0.0, 17.519291], [8.602139, 0.0, 23.163528], [3.859991, 1.5105, 17.517265], [14.708639, 1.5105, 23.163528], [13.824402, 0.0, 18.332616], [12.445106, 0.0, 24.001591], [7.717903, 1.5105, 18.332616], [6.328459, 1.5105, 23.97306], [5.400647, 0.0, 19.360069], [16.2448, 0.0, 25.028767], [11.507146, 1.5105, 19.360069], [10.113726, 1.5105, 24.999716], [10.819866, -0.0, 14.368143], [9.453804, 0.0, 20.071905], [8.046603, -0.0, 25.711394], [4.738971, 1.5105, 14.558508], [15.560304, 1.5105, 20.071905], [14.200016, 1.5105, 25.710182], [14.582694, -0.0, 15.409824], [13.243048, 0.0, 21.09936], [11.8128, -0.0, 26.739642], [8.561512, 1.5105, 15.501507], [7.136548, 1.5105, 21.09936], [5.797412, 1.5105, 26.770628], [6.282929, 0.0, 16.30179], [4.869129, 0.0, 21.924796], [15.783108, 0.0, 27.608682], [12.344885, 1.5105, 16.256627], [10.975629, 1.5105, 21.924796], [9.493463, 1.5105, 27.525273], [15.727456, 0.0, 18.669544], [14.365278, -0.0, 24.322486], [9.620955, 1.5105, 18.669544], [8.21676, 1.5105, 24.320147], [12.67429, -0.0, 15.076976], [11.339996, 0.0, 20.76243], [9.918736, -0.0, 26.379142], [6.674315, 1.5105, 15.168842], [5.233496, 1.5105, 20.76243], [16.101422, 1.5105, 26.444309], [6.729867, 0.0, 18.064353], [5.33625, 0.0, 23.697682], [12.816916, 1.5105, 18.035484], [11.442749, 1.5105, 23.697682], [9.560692, 0.0, 15.739419], [8.135019, 0.0, 21.390643], [6.783581, 0.0, 27.102772], [3.345848, 1.5105, 15.771773], [14.241519, 1.5105, 21.390643], [12.83225, 1.5105, 26.952383]]}}, "run_times": ["r²SCAN relaxation of a strained layer in the DFT code, 2 runs (20 atoms): 25 s each on 16 vCPUs (AMD EPYC).", "r²SCAN bands and permittivity of a strained layer in the DFT code, 2 runs (20 atoms): 86 to 90 s each on 16 vCPUs (AMD EPYC).", "r²SCAN, HSE06, dielectric-dependent hybrid and spin–orbit levels of a strained layer in the DFT code, 2 runs (20 atoms): 78 to 97 s each on 16 vCPUs (AMD EPYC).", "r²SCAN relaxation of the superlattice (100 atoms): 90 s on 16 vCPUs (AMD EPYC)."]}